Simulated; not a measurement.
{"fragment": "CO", "formula": "CO", "covered_by": "Si*, 12 in the cell, or 10.4 a nm²", "face": "NiSi₂(111)", "about": "Part of a network of reactions for the thermal atomic layer deposition of NiSi2 on itself. The slab was cut from the crystal at rev-vdW-DF2's lattice (a = 5.437 Å), and is 10.9 Å thick, with its lowest 50% of atoms held and Si outermost. In rev-vdW-DF2 it had the lowest surface energy of 18 endings of 9 low-index faces that aren't polar, each in its smallest cell, at chemical potentials midway between those of the film's equilibria with its two neighbouring solids. In rev-vdW-DF2's tests of this slab with Cl, CO and an adatom, a finer k-mesh than the energies' moved an energy of adsorption by up to 0.02 eV (2.5%), a wider cell (where the site was the same) by 0.009 eV (1.1%), and more held layers by 0.01 eV (1.2%), where the percentages are of those energies' mean size.", "method": "Plane-wave PAW DFT in our DFT code. rev-vdW-DF2 made the structures and vibrations, from starts that learned potentials proposed, and r²SCAN+rVV10, optB88-vdW and RPBE are single points on those structures. optB88-vdW is close kin to rev-vdW-DF2, so their agreement shows little. RPBE has no dispersion, so it binds large fragments too weakly, to the slab and to each other. A star marks what is adsorbed. Energies are electronic, with no zero-point energy unless they say so. PET-MAD ran with D3 dispersion. The slab is Ni36Si72, with its lowest 54 atoms held, in a cell of 1.15 nm² by 30 Å, with a dipole correction. Its k-mesh is 2×2 shifted for structures and 3×3 shifted for energies, which are extrapolated from a Gaussian smearing of 0.2 eV. Each energy had a search for lower electronic states. rev-vdW-DF2's also tested for a magnet, and the other methods have spin only where it found one. In a bond or a structure the slab's atoms are marked (s) and the layer's (l), and z is from the slab's highest atom under the layer alone. Atoms count as bonded within 1.22 times the sum of their covalent radii plus 0.1 Å, and hollows of different stacking aren't told apart. Wavenumbers are with the slab held still, so by the reduced mass the stretch of a bond to one of its atoms is too low, by up to about half where that atom is much the lighter. The layer is held still too, so the stretch of a heavy atom's bond to one of its light atoms can be several times too low. The layer serves as the surface. Its atoms stay near their places in the lowest arrangement found in which all touch the slab, and none of the slab's moves by over about 1.8 Å. Each energy is taken against that layer alone. Whatever the equation names is added to the whole layer. Whether such a layer would form, or last at a process's temperature, isn't tested here.", "the_layer_alone_in_rev-vdW-DF2": {"copies_by_their_bonds": {"Si to 1 Si": 6, "Si to 1 Ni and 3 Si": 3, "Si to 1 Ni and 1 Si": 3}, "contacts_of_bonding_length_between_copies": {"Si–Si": 15}}, "known_errors": ["Against 9 binding energies of H, O and small molecules on Ru, Rh and Ir, derived from measurements, the mean absolute error was 0.33 eV (29% of the mean size) in rev-vdW-DF2, 0.49 (43%) in r²SCAN+rVV10, 0.33 (29%) in optB88-vdW and 0.29 (25%) in RPBE. In rev-vdW-DF2, all of them were too strong. RPBE's error is mostly that of NH₃ and two alkanes, which it binds too weakly or not at all. In rev-vdW-DF2, 7 differences between them of over 0.2 eV (0.61 on average) were 25% off, and 100% had the right sign. So rev-vdW-DF2 missed our pass mark (0.2 eV and 25%, with differences under 50% off and 85% right in sign). Trends between faces are barely tested. No measured case had a halogen, a precursor or a large ligand, or was on Mo or a compound.", "That check is of clean faces. Among spectators only two values were checked, water's binding among O on Ru and CO's barrier to burning among O on Rh (with 0.44 of a layer, against the measured 0.5), and the mean absolute error was 0.18 eV (20% of the mean size) in rev-vdW-DF2, 0.33 (37%) in r²SCAN+rVV10, 0.18 (21%) in optB88-vdW and 0.27 (30%) in RPBE. These are too few for a pass.", "A lower arrangement may exist. A fragment that is no step's reactant has seldom had such a start.", "Of 161 random states and tops on covered faces, a search twice as long from another seed found one lower by over 0.1 eV for 29 (18%), by 1.12 eV at most, and only a higher one for 25. It found one for 1 of the 2 that had none.", "In 14 random cases with no spin in the narrower cells, VASP's r²SCAN+rVV10 gave the saddles' heights over their two ends within 0.008 eV of this program's on average (1.0% of their mean size), and 0.04 eV at worst."], "search": "The learned potential PET-MAD relaxed 40 starts, and then 16 changes to the lowest. Another learned potential relaxed the lowest again, with more starts. DFT relaxed 5 of the proposed structures.", "reaction": "CO(g) → CO*", "its_energy_eV": {"covered": {"rev-vdW-DF2": -0.21, "r²SCAN+rVV10": -0.2, "optB88-vdW": -0.25, "RPBE": 0.2, "range": "0.45 eV, 209% of their mean size (0.05 eV without RPBE)", "signs": "differ, but only by RPBE's"}, "clean": {"rev-vdW-DF2": -0.26, "r²SCAN+rVV10": -0.31, "optB88-vdW": -0.27, "RPBE": 0.03}}, "rise_from_the_clean_face_eV": {"rev-vdW-DF2": 0.05, "r²SCAN+rVV10": 0.11, "optB88-vdW": 0.02, "RPBE": 0.16, "range": "0.14 eV, of values near zero (0.09 eV without RPBE)", "signs": "too near zero to tell"}, "in_rev-vdW-DF2": {"bonded": "no bond to the slab", "bonded_on_the_clean_face": "C to 1 Si", "bonds_to_the_slab_Å": "none, and the nearest contact is 2.94 Å", "own_bonds_Å": {"C1–O2": 1.14}, "bader_charge_e": -0.14, "bader_charges_e": {"C1": 1.0, "O2": -1.15}, "work_function_eV": {"the_layer_alone": 4.8, "with_it": 4.82}, "wavenumbers_cm-1": "39 57 73 173 205 2009", "structure_Å": "C1 0.00 0.00 2.81; O2 0.00 -0.62 3.77"}, "notes": ["CO* is bound differently on the clean face (C to 1 Si), so the two faces' values are of unlike states."], "run_times": ["a search for a fragment's layers with the learned potential PET-MAD (129 atoms): 3,088 s on 16 vCPUs (AMD EPYC).", "anneals by molecular dynamics, and relaxations with a learned potential, and not DFT (120 atoms): 154 s on one shared H100.", "relaxations with a learned potential, and not DFT, 2 runs (120 to 122 atoms): 1 to 10 s each on one shared H100.", "rev-vdW-DF2 relaxation of a slab in our DFT code, 9 runs (120 to 122 atoms): 58 to 470 s each on 16 vCPUs (AMD EPYC, Intel Xeon).", "rev-vdW-DF2 single point on a slab in our DFT code, with a search for lower electronic states, 5 runs (120 to 122 atoms): 41 to 1,218 s each on 16 vCPUs (AMD EPYC, Intel Xeon).", "a search for a fragment's poses with the learned potential PET-MAD (122 atoms): 600 s on 16 vCPUs (Intel Xeon).", "r²SCAN+rVV10 single point on a slab in our DFT code, with a search for lower electronic states, 2 runs (120 to 122 atoms): 230 to 253 s each on 16 vCPUs (AMD EPYC).", "optB88-vdW single point on a slab in our DFT code, with a search for lower electronic states, 2 runs (120 to 122 atoms): 63 to 69 s each on 16 vCPUs (AMD EPYC).", "RPBE single point on a slab in our DFT code, with a search for lower electronic states, 2 runs (120 to 122 atoms): 44 to 108 s each on 16 vCPUs (AMD EPYC, Intel Xeon).", "rev-vdW-DF2 force constants of an adsorbate by finite differences in our DFT code (122 atoms): 229 s on 16 vCPUs (AMD EPYC)."]}